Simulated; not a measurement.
{"formula": "Sc6Ir5Al", "space_group": "Immm", "property": "Bader charges", "method": {"name": "r²SCAN, with Bader's analysis of the density", "program": "our DFT code", "known_error": "In our tests on over 100 crystals, our DFT code's and VASP's mean charges of an element differed by 0.01 e in the median, and by about 0.3 e at most, in perchlorates, where our DFT code's match a calculation with all the electrons."}, "notes": ["Sites are numbered by element in the order of the structure's list, and are given only where an element's atoms differ by 0.05 e or more.", "A Bader charge is not an oxidation state: in a salt it's usually smaller, and in an alloy it also counts how the atoms share the space.", "Our own script averages the atoms' charges, and gives any maximum of the density on a bond between two like atoms of a non-metal or metalloid to those atoms.", "Electrons between the atoms, as in an electride, count as an atom's unless the density has a maximum there.", "The values leave out spin–orbit coupling."], "structure": {"cell": {"a": 4.575, "b": 6.453, "c": 13.756}, "sites": [["Sc", "4g", 0, 0.2419, 0], ["Sc", "8l", 0, 0.2541, 0.3303], ["Ir", "2b", 0, 0.5, 0.5], ["Ir", "4i", 0, 0, 0.1673], ["Ir", "4j", 0.5, 0, 0.3375], ["Al", "2c", 0.5, 0.5, 0]], "relaxed_in": "r²SCAN", "starting_structure": "a calculated one from the Alexandria database"}, "values": {"mean_charges_e": {"Sc": 1.61, "Ir": -1.91, "Al": -0.1}, "charges_of_unlike_sites_e": {"Ir1": -2.05, "Ir2": -1.7, "Ir3": -2.04}, "mean_basin_volumes_Å3": {"Sc": 9.8, "Ir": 25.5, "Al": 17.1}}, "ground_state": {"method": "r²SCAN", "program": "our DFT code", "energy_above_hull_meV_per_atom": 29, "magnetic_order": "none"}, "run_times": {"this_property": ["Our DFT code, r²SCAN single point with Bader charges (12 atoms, 480 k-points): 14 s on 16 vCPUs (AMD EPYC)."]}}